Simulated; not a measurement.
{"formula": "LaAu2Ge2", "space_group": "I4/mmm", "property": "sound speeds, the Debye temperature, and rough estimates of the thermal conductivity", "method": {"name": "Christoffel's equation for sound, starting from the crystal as relaxed in RPBE", "program": "dft", "run_in": "RPBE", "by_quantity": ["Debye temperature, longitudinal speed of sound, transverse speed of sound: RPBE, from the elastic constants"], "in_general": "The elastic constants, from strained cells in the ground state's own method, give the speeds and the Debye temperature. Cahill's model gives the conductivity of a glass, and Slack's formula a rough one for the crystal, with no scattering calculated and the anharmonicity guessed from Poisson's ratio. In our test on 51 measured crystals, with r²SCAN's elastic constants, Slack's was typically off by a factor of 2.6, either way. The ground state's own program gives the stresses. Our own scripts fit the elastic constants to them, and apply the published formulas."}, "structure": {"cell": {"a": 4.538, "c": 10.689}, "sites": [["La", "2a", 0, 0, 0], ["Au", "4d", 0, 0.5, 0.25], ["Ge", "4e", 0, 0, 0.3823]], "relaxed_in": "RPBE", "starting_structure": "a calculated one from the Alexandria database"}, "values": {"longitudinal_sound_speed_of_a_polycrystal_in_km/s": 3.41, "shear_sound_speed_of_a_polycrystal_in_km/s": 1.7, "Debye_mean_of_the_sound_speeds_in_km/s": 1.89, "highest_sound_speed_in_any_direction_in_km/s": 3.59, "lowest_sound_speed_in_any_direction_in_km/s": 1.37, "acoustic_impedance_of_a_polycrystal_in_MRayl": 34.9, "Debye_temperature_from_the_elastic_constants_in_K": 201, "least_lattice_thermal_conductivity_at_300_K_by_Cahill's_model_in_W/(m_K)": 0.46, "lattice_thermal_conductivity_at_300_K_by_Slack's_formula_in_W/(m_K)": null}, "notes_on_the_results": {"notes": ["Sound, from the elastic constants by the DFT code's RPBE: in a polycrystal 3.41 km/s lengthwise and 1.70 in shear, from a bulk modulus of 79.6 GPa, a shear modulus of 29.5 GPa and a density of 10.23 g/cm³. Its acoustic impedance is 34.9 MRayl.", "The three waves' speeds in km/s are 3.47, 1.90 and 1.37 along a; 3.42, 1.90 and 1.90 along c. Over all directions they range from 1.37 to 3.59.", "Debye temperature: 201 K, from a mean speed of 1.89 km/s, which is over the single crystal's directions and weights the slowest waves most.", "Cahill's model gives 0.46 W/(m K) at 300 K for the conductivity that its lattice would have as a glass, which is roughly the least that it could have.", "In RPBE it is a metal, whose electrons carry and scatter heat, so Slack's estimate is left out."]}, "run_times": {"this_calculation": ["RPBE relaxation in a fixed cell for the elastic constants, 4 runs (5 atoms, 15×15×15 k-mesh): from 34 s (3 steps) to 1.9 min (6 steps) on 16 vCPUs, summing to 5.2 min."]}}